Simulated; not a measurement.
{"formula": "LiPb2CeS4", "space_group": "P2/m", "property": "effective masses", "method": {"name": "r²SCAN without spin–orbit coupling or phonons, as the bare bands' conductivity masses, averaged over each edge's carriers at 300 K", "program": "The DFT code and BoltzTraP2 26.3.1"}, "notes": ["A carrier's mass is the harmonic mean over directions.", "The distance to the next band is the least at one k-point, among the states within 0.1 eV of the edge.", "Spin–orbit coupling on its heavy atoms can change the masses markedly.", "The moments are held in their order, which a real crystal may have lost at 300 K. Another order, even of nearly the same energy, can halve or double a heavy mass.", "Values are capped at 50 mₑ. A heavier mass is only rough, and the interpolation's noise can make it far too light.", "The remaining notes are on the crystal's structure and ground state.", "r²SCAN leaves the 4f electron of trivalent Ce at the Fermi level, which can make an insulator a metal. A partly filled 4f shell has several states in r²SCAN, and a calculation can end in one that is up to 0.1 eV per atom above the lowest.", "The ground state leaves out spin–orbit coupling, which may narrow or close its gap.", "r²SCAN can choose the wrong magnetic order, or give one to a crystal that really has none."], "caution": "Some of these results are doubtful; see the notes after them.", "structure": {"cell": {"a": 6.983, "b": 4.157, "c": 7.229, "beta": 108.66}, "sites": [["Li", "1a", 0, 0, 0], ["Pb", "1f", 0, 0.5, 0.5], ["Pb", "1g", 0.5, 0, 0.5], ["Ce", "1e", 0.5, 0.5, 0], ["S", "2m", 0.2511, 0, 0.7684], ["S", "2n", 0.247, 0.5, 0.2351]], "relaxed_in": "r²SCAN", "starting_structure": "a calculated one from the Alexandria database"}, "values": {"electron_mass_mₑ": 4.1, "electron_masses_by_direction_mₑ": {"along b": 2.2, "at 18° from the normal to the bc plane": 5.2, "at 18° from c": 12}, "electron_density_of_states_mass_mₑ": 4.9, "effective_density_of_conduction_states_at_300_K_per_cm3": 2.7e+20, "distance_to_the_next_conduction_band_of_its_spin_eV": 0.01, "hole_mass_mₑ": "over 50", "hole_masses_by_direction_mₑ": {"along b": "over 50", "at 5° from c": "over 50", "at 5° from the normal to the bc plane": "over 50"}, "hole_density_of_states_mass_mₑ": 31, "effective_density_of_valence_states_at_300_K_per_cm3": 4.3e+21, "distance_to_the_next_valence_band_of_its_spin_eV": 0.84}, "ground_state": {"method": "r²SCAN", "program": "dft", "energy_above_hull_meV_per_atom": 49, "magnetic_order": "antiferromagnetic", "kind_of_order_is_decided_in_this_method": false}, "notes_on_the_results": {"notes": ["Holes: 870 mₑ along b, 970 at 5° from c and 2800 at 5° from the normal to the bc plane, with a harmonic mean of 1200. Their density-of-states mass, with all bands and valleys, is 31.0 mₑ. At the edge's own wavevector, the next band of its spin lies 1.29 eV lower. Among the states within 0.1 eV of the edge, that vertical distance falls to about 0.84 eV.", "The gap of these bands, 0.90 eV, is well under HSE06's, 2.20, so their edges may be other states than the real ones, or have other shapes.", "The conduction band may be cerium's 4f, which r²SCAN misplaces.", "The magnetic cell is twice as large as the crystal's primitive cell. That folds the bands, so the next band can be the same one, brought from another wavevector.", "The remaining notes are on the crystal's structure and ground state.", "The magnetic order is undecided, since the lowest states are too close to rank with confidence.", "The magnetic order is in doubt, since the runs that ranked the orders may have filled the orbitals differently.", "Beside the open 4f shell of trivalent Ce, the gap in r²SCAN usually opens at the 4f levels, and one of this size was typically a third of HSE06's in our tests."], "on_the_method": {"known_error": "We have no test on magnets or on bands as narrow as its electrons' and holes', whose masses depend strongly on the functional, and whose real carriers often hop as small polarons."}}, "run_times": {"this_property": ["r²SCAN single point with band energies, 6 runs (16 atoms, 120 k-points, spin-polarised): from 38 s (bands at 124 k-points) to 2.1 min (bands at 320 k-points) on 16 vCPUs, summing to 7.0 min.", "BoltzTraP2, band interpolation and Boltzmann transport (16 atoms, 10 bands, 414 irreducible k-points): 8 s on 4 vCPUs (AMD EPYC).", "Together these used 1.9 vCPU-hours."]}}